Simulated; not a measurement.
{"formula": "Nb3SBr7", "space_group": "P3m1", "property": "point defect", "of": {"defect": "Cl on Br's site", "site": ["Br", "3d", 0.8308, 0.1692, 0.7324]}, "method": {"name": "HSE06 supercell at one k-point, with the atoms held where r²SCAN+rVV10 left them after a search in PBEsol, and corrected for its size", "program": "VASP 6.6.1, with our DFT code for the band gap and the permittivities, and pydefect 0.10.1 for the correction"}, "notes": ["Charges from +2 to −2 were calculated, in a supercell of 55 atoms whose images lie 9.5 Å apart. There, at one mean-value k-point, away from Γ, VASP relaxed 17 defect structures with PBEsol, and then, with r²SCAN+rVV10, the best at each charge that the defect held. A relaxation stops, often at its first step in the second functional, once it is predicted to gain under 4 meV more in the first or 8 meV in the second, and that gain is counted. One that runs out of steps may have up to 50 meV left. The size correction (after Kumagai and Oba) uses a static permittivity of 5.2 to 9.4 by axis. Of three sites it is on the one that is lowest at a charge of 0, by 0.10 and 0.12 eV in PBEsol. Its other charges were started only there, and on another site its levels may differ.", "VASP then ran HSE06 on one of the defect's structures and on the perfect cell, with the atoms held. Those are the states that were stable in r²SCAN or might become so, and the hybrid hasn't tested any other charge. The valence-band top is the perfect cell's highest level, moved by r²SCAN's step from its k-point to the true top, and the gap of 1.6 eV is HSE06's by our DFT code.", "An electron that might trap itself beside it wasn't sought. Only the nearest neighbours are listed, so longer bonds may be left out."], "caution": "The crystal's structure or ground state is in some doubt; see the notes after the results.", "values": {"host_band_gap_eV": 1.6, "stable_charges": [0], "transition_levels": []}, "structure": {"cell": {"a": 7.114, "c": 6.32}, "sites": [["Nb", "3d", 0.1347, 0.8653, 0], ["S", "1a", 0, 0, 0.2729], ["Br", "1b", "1/3", "2/3", 0.7775], ["Br", "3d", 0.5017, 0.4983, 0.2283], ["Br", "3d", 0.8308, 0.1692, 0.7324]], "relaxed_in": "r²SCAN+rVV10", "starting_structure": "a calculated one from the Materials Project"}, "ground_state": {"method": "r²SCAN+rVV10", "program": "our DFT code", "energy_above_hull_meV_per_atom": 0, "magnetic_order": "none"}, "notes_on_the_results": {"notes": ["The defect is neutral at every Fermi level, with no level found in the gap. No positive state was found to be stable in the gap. No negative state was found to be stable in the gap.", "Counting from the valence-band top, the study from r²SCAN+rVV10's energies, in the same gap, has no level in the gap.", "At a charge of 0, it has 2 Nb at 2.43 Å, where Br had 2 Nb at 2.55 Å.", "The remaining notes are on the crystal's structure and ground state.", "At its size, the gap in r²SCAN+rVV10 is typically 20 to 40% too narrow, by our tests, and can be under half the real one."], "on_the_method": {"known_error": "This sort of defect wasn't checked systematically, but donors' levels deeper than 0.1 eV were 0.3 eV from measured ones on average, and anion vacancies' 0.5 eV."}}, "run_times": {"this_property": ["Our DFT code, r²SCAN single point, 2 runs (11 atoms): 9 s (48 k-points) and 15 s (162 k-points) on 4 vCPUs (AMD EPYC).", "Our DFT code, r²SCAN single point with band energies (11 atoms, 5×5×5 k-mesh, bands at 75 k-points): 10 s on 16 vCPUs (AMD EPYC).", "Our DFT code, r²SCAN single point with band energies (11 atoms, 5×5×5 k-mesh, bands at 29 k-points): 16 s on 4 vCPUs (AMD EPYC).", "Our DFT code, HSE06 single point with band energies (11 atoms, 80 k-points, bands at 1 k-point): 41 s on 16 vCPUs (AMD EPYC).", "Our DFT code, r²SCAN single point with band energies (11 atoms, 80 k-points, bands at 4 k-points): 9 s on 4 vCPUs (AMD EPYC).", "Our DFT code, r²SCAN DFPT Γ-point phonons, permittivity and Born charges with their ground state (11 atoms, 5×5×5 k-mesh, further k-points of its own for the field's response): 40 s on 16 vCPUs (AMD EPYC).", "pydefect, finite-size charge corrections, 12 runs: 2 to 3 s each on 4 vCPUs (AMD EPYC), summing to 32 s.", "Its runs, timed or not, include those on the perfect crystal, and the semilocal search for the defect's structures."]}}